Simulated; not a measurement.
{"formula": "Tb7FeI12", "space_group": "R-3", "property": "a calculation that gave no result", "of": {"calculation": "a slab", "settings": {"faces": 3, "most_electrons": 3000, "hybrid_electrons": 1200, "states": true, "thickness": 12, "hybrid": true}, "face": "(4 -3 -1 1)"}, "method": {"name": "a slab, for the crystal as relaxed in r²SCAN+rVV10", "program": "our DFT code"}, "notes": ["The remaining notes are on the crystal's structure and ground state.", "Tb is calculated as trivalent, with its 4f electrons held in the core, so their moment and levels are left out. Its PAW file is pslibrary's, regenerated with an added f projector that was set by agreement with VASP.", "The ground state leaves out spin–orbit coupling, which may narrow or close its gap.", "Without a U, the gap in r²SCAN+rVV10 of a compound with moments on an open d shell can be several times too narrow.", "r²SCAN+rVV10 can choose the wrong magnetic order, or give one to a crystal that really has none."], "caution": "Some of these results are doubtful; see the notes after them.", "structure": {"cell": {"a": 15.364, "c": 10.686}, "sites": [["Tb", "3a", 0, 0, 0], ["Tb", "18f", 0.0435, 0.1569, 0.3632], ["Fe", "3b", 0, 0, 0.5], ["I", "18f", 0.0168, 0.5872, 0.1616], ["I", "18f", 0.0509, 0.1815, 0.838]], "relaxed_in": "r²SCAN+rVV10", "starting_structure": "a calculated one from the Materials Project"}, "ground_state": {"method": "r²SCAN+rVV10", "program": "our DFT code", "energy_above_hull_meV_per_atom": 0, "magnetic_order_without_4f_moments": "ferrimagnetic", "kind_of_order_is_decided_in_this_method": false}, "notes_on_the_results": {"notes": ["Those differ slightly, which adds to the error of any difference between the runs, and can by itself fail a check.", "The slab of (4 -3 -1 1) gave no values. A run needed more time or memory than it was given.", "The remaining notes are on the crystal's structure and ground state.", "The magnetic order is undecided, since the lowest states are too close to rank with confidence.", "The gap depends on the order: in r²SCAN+rVV10 and on the same k-points, another state, with opposed spins and no net moment, has a gap that is 0.07 eV wider.", "A distortion to a lower symmetry strains the crystal by up to 0.5% and shifts atoms by up to 0.07 Å, which is averaged out in the structure that is given."]}, "run_times": {"this_calculation": ["The learned potential PET-OMat, first guess at the structure, which DFT may not use (40 atoms): 11 s on 4 vCPUs (Intel Xeon).", "The learned potential PET-OMat, screening and relaxations of candidate slabs, 5 runs: from 9 s (at most 96 atoms) to 7.2 min (at most 134 atoms, 5 faces) on 16 vCPUs (AMD EPYC), summing to 17 min.", "Our DFT code, r²SCAN+rVV10 relaxation in a fixed cell, 2 runs (80 atoms, 6 k-points, spin-polarised, cell with vacuum, 6 steps): 5.3 to 6.0 min each on 16 vCPUs (AMD EPYC).", "Our DFT code, r²SCAN+rVV10 relaxation in a fixed cell, 4 runs (spin-polarised, cell with vacuum): from 8.2 min (120 atoms, 6 k-points, 5 steps) to 40 min (200 atoms, 4 k-points, 7 steps) on 32 vCPUs, summing to 83 min.", "Our DFT code, r²SCAN+rVV10 single point, 7 runs (spin-polarised): from 91 s (40 atoms, 32 k-points) to 8.3 min (40 atoms, 150 k-points) on 16 vCPUs (AMD EPYC), summing to 28 min.", "Our DFT code, r²SCAN+rVV10 single point, 3 runs (120 atoms, spin-polarised, cell with vacuum): from 12 min (4 k-points) to 43 min (15 k-points) on 32 vCPUs, summing to 81 min.", "Our DFT code, r²SCAN+rVV10 single point with band energies, 3 runs (spin-polarised): from 33 s (20 atoms, 18 k-points, bands at 1 k-point) to 11 min (120 atoms, 6 k-points, bands at 10 k-points, cell with vacuum) on 16 vCPUs (AMD EPYC), summing to 13 min.", "Our DFT code, HSE06 single point with band energies, 3 runs (20 atoms, 12 k-points, spin-polarised): from 17 min (bands at 7 k-points) to 30 min (bands at 15 k-points) on 32 vCPUs, summing to 76 min.", "Our DFT code, PBEsol+U single point, 6 runs (20 atoms, 8 k-points, spin-polarised): 76 s to 3.4 min each on 4 vCPUs (AMD EPYC), summing to 11 min.", "Our DFT code, PBEsol+U single point (20 atoms, 8 k-points, spin-polarised): 4.5 min on 16 vCPUs (AMD EPYC).", "Our DFT code, PBEsol+U search for the lowest filling of the orbitals (20 atoms, 8 k-points, spin-polarised, light settings): 5.5 min on 4 vCPUs (AMD EPYC).", "Our DFT code, HSE06 single point (20 atoms, 12 k-points, spin-polarised): 15 min on 32 vCPUs (AMD EPYC).", "Our DFT code, HSE06 single point, out of memory (80 atoms, 2 k-points, spin-polarised, cell with vacuum): 15 s on 16 vCPUs (Intel Xeon).", "Our DFT code, r²SCAN+rVV10 single point, out of memory (200 atoms, 4 k-points, spin-polarised, cell with vacuum): 17 s on 16 vCPUs (Intel Xeon).", "Our DFT code, r²SCAN+rVV10 single point, out of memory (80 atoms, 6 k-points, spin-polarised, cell with vacuum): 2 s on 32 vCPUs (Intel Xeon).", "Our DFT code, r²SCAN+rVV10 relaxation in a fixed cell, with its SCF unconverged (80 atoms, 4 k-points, spin-polarised, cell with vacuum): 75 min on 32 vCPUs (Intel Xeon).", "Our DFT code, r²SCAN+rVV10 relaxation in a fixed cell, out of memory (80 atoms, 4 k-points, spin-polarised, cell with vacuum): 5 s on 32 vCPUs (Intel Xeon).", "Our DFT code, r²SCAN+rVV10 relaxation in a fixed cell (80 atoms, 4 k-points, spin-polarised, cell with vacuum, 14 steps): 7.6 h on 32 vCPUs (Intel Xeon).", "Our DFT code, r²SCAN+rVV10 single point, with its SCF unconverged, 2 runs (80 atoms, 6 k-points, spin-polarised, cell with vacuum): 3.3 to 7.2 h each on 32 vCPUs (Intel Xeon).", "Together these used 776 vCPU-hours."]}}